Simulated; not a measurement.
{"formula": "Nd4Ni3O8", "space_group": "I4/mmm", "property": "surface energy and band edges", "of": {"face": "(0 0 1)", "terminations": ["2 O, with Ni at 0.16 Å beneath it as cut", "Nd, with 2 O at 1.22 Å beneath it as cut"]}, "method": {"name": "r²SCAN+U (U = 2.4 eV on Ni) on a slab", "program": "our DFT code"}, "notes": ["The cut breaks 25.2 Nd–O (2.75 Å) bonds per nm², for the two new faces together.", "The slab's two sides differ, so its energy and stress are their means, and any pair of numbers is in the order of the terminations.", "With a U, the d or f electrons at a face may have several states, and no other was sought.", "The slab is bare and stoichiometric. A learned potential (PET-OMat) chose its cut.", "The remaining notes are on the crystal's structure and ground state.", "Nd is calculated as trivalent, with its 4f electrons held in the core, so their moment and levels are left out. Its PAW file is pslibrary's, regenerated with an added f projector that was set by agreement with VASP.", "In our tests on oxides, the gap in r²SCAN with a U missed measured ones by 0.5 eV on average, and was about as often too wide as too narrow.", "r²SCAN+U can choose the wrong magnetic order, or give one to a crystal that really has none."], "caution": "Some of these results are doubtful; see the notes after them.", "structure": {"cell": {"a": 3.981, "c": 25.025}, "sites": [["Nd", "4e", 0, 0, 0.2987], ["Nd", "4e", 0, 0, 0.4337], ["Ni", "2a", 0, 0, 0], ["Ni", "4e", 0, 0, 0.1192], ["O", "4c", 0, 0.5, 0], ["O", "4d", 0, 0.5, 0.25], ["O", "8g", 0, 0.5, 0.1255]], "relaxed_in": "r²SCAN+U (U = 2.4 eV on Ni)", "starting_structure": "a measured one from the Crystallography Open Database", "slab": {"atoms": 60, "thickness_A": 25.0, "surface_cell": {"a": 5.63, "b": 5.63, "gamma": 90.0}}}, "values": {"mean_surface_energy_J_per_m2": null, "ionisation_energy_eV": null, "electron_affinity_eV": null}, "ground_state": {"method": "r²SCAN+U", "program": "our DFT code", "energy_above_hull_meV_per_atom": 134, "magnetic_order_without_4f_moments": "antiferromagnetic"}, "notes_on_the_results": {"notes": ["As cut, the slab has an electric field inside, from a polar cut or from charge that passes between its sides, and it wasn't relaxed. Another termination of this face needn't have one. Such a field tilts a slab's levels, and makes its energy depend on its thickness. So its figures are unreliable, and none is given as a value.", "The remaining notes are on the crystal's structure and ground state.", "The lowest calculated mixture of competing phases rests on the fitted energy of Ni, with which that metal's compounds are usually off by 0.1 eV for each of its atoms, and seldom by over 0.3. Alloys and other metal-rich compounds of Ni are left out in r²SCAN+U, and one of them might lower the mixture."], "on_the_method": {"known_error": "None applies, since it gives no value."}}, "run_times": {"this_property": ["The learned potential PET-OMat, first guess at the structure, which DFT may not use (30 atoms): 10 s on 4 vCPUs (Intel Xeon).", "The learned potential PET-OMat, screening and relaxations of candidate slabs, 6 runs: from 9 s (at most 96 atoms) to 3.7 min (at most 200 atoms, 5 faces) on 16 vCPUs, summing to 13 min.", "Our DFT code, r²SCAN+U single point, 30 runs (spin-polarised): from 25 s (30 atoms, 75 k-points) to 35 min (180 atoms, 8 k-points, cell with vacuum) on 16 vCPUs, summing to 3.8 h.", "Our DFT code, r²SCAN+U single point, 3 runs (spin-polarised, cell with vacuum): from 33 min (150 atoms, 35 k-points) to 3.0 h (180 atoms, 28 k-points) on 32 vCPUs (AMD EPYC), summing to 4.1 h.", "Our DFT code, r²SCAN+U relaxation in a fixed cell, 13 runs (spin-polarised): from 90 s (30 atoms, 75 k-points, 7 steps) to 31 min (120 atoms, 6 k-points, cell with vacuum, 10 steps) on 16 vCPUs, summing to 2.1 h.", "Our DFT code, r²SCAN+U relaxation in a fixed cell, 2 runs (180 atoms, 6 k-points, spin-polarised, cell with vacuum): 8.9 min (7 steps) and 16 min (10 steps) on 32 vCPUs (AMD EPYC).", "Our DFT code, r²SCAN+U single point with band energies, 7 runs (spin-polarised): from 17 s (30 atoms, 60 k-points, bands at 1 k-point) to 29 min (180 atoms, 8 k-points, bands at 17 k-points, cell with vacuum) on 16 vCPUs (AMD EPYC), summing to 2.0 h.", "Our DFT code, r²SCAN+U single point with band energies (30 atoms, 20 k-points, bands at 1 k-point, spin-polarised): 35 s on 4 vCPUs (AMD EPYC).", "Our DFT code, HSE06 single point with band energies (30 atoms, 20 k-points, bands at 2 k-points, spin-polarised): 13 min on 16 vCPUs (AMD EPYC).", "Our DFT code, HSE06 single point, with its SCF unconverged, 10 runs (spin-polarised, cell with vacuum): from 28 min to 2.8 h (both of those: 90 atoms, 6 k-points) on 32 vCPUs, summing to 9.7 h.", "Our DFT code, HSE06 single point (30 atoms, 9 k-points, spin-polarised, cell with vacuum): 16 min on 16 vCPUs (AMD EPYC).", "Together these used 592 vCPU-hours.", "These runs were for 8 cuts of its faces together."]}}